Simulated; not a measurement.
{"formula": "RbW3Cl9", "space_group": "P-3", "property": "band gap and magnetic moments under pressure", "method": {"name": "r²SCAN+U (U = 3 eV on W), from cells of slightly less and more volume with the shape and atoms relaxed, at 0 K", "program": "dft", "known_error": "In our tests of r²SCAN on nine mostly stiff crystals without moments, the gap's dE/d ln V was on average 1.0 eV from the measured one and its dE/dP 7 meV per GPa, though a soft crystal's error per GPa can be many times that, and those tests say nothing of a magnet's slopes."}, "notes": ["The slopes leave out spin–orbit coupling, which can change them.", "The remaining notes are on the crystal's structure and ground state.", "The gap in r²SCAN+U may be too narrow, but a U on Mo or W can also open a gap in a crystal that is really a metal.", "The magnetic orders were compared without spin–orbit coupling, which is strong on W, and can change which is lowest.", "r²SCAN+U can choose the wrong magnetic order, or give one to a crystal that really has none."], "caution": "The crystal's structure or ground state is in some doubt; see the notes after the results.", "values": {"gap_slope_with_pressure_meV_per_GPa": null, "gap_slope_with_log_volume_eV": null, "least_direct_gap_slope_with_log_volume_eV": null, "log_moment_slope_with_log_volume": null, "hydrostatic_bulk_modulus_GPa": null}, "structure": {"cell": {"a": 9.477, "c": 8.735}, "sites": [["Rb", "2d", "1/3", "2/3", 0.0684], ["W", "6g", 0.0237, 0.2021, 0.6465], ["Cl", "6g", 0.0257, 0.2209, 0.1788], ["Cl", "6g", 0.0458, 0.4206, 0.807], ["Cl", "6g", 0.1685, 0.7524, 0.5004]], "relaxed_in": "r²SCAN+U (U = 3 eV on W)", "starting_structure": "a measured one from the Crystallography Open Database"}, "ground_state": {"method": "r²SCAN+U", "program": "dft", "energy_above_hull_meV_per_atom": 142, "band_gap_eV": 2.12, "band_gap_with_spin_orbit_eV": 1.92, "magnetic_order": "ferrimagnetic"}, "notes_on_the_results": {"notes": ["Under pressure the structure rearranges, with atoms moving by up to 0.14 Å, so the numbers that follow may be far off, and don't count as results. With 2% less and more volume (steps of 0.02 in ln V), and the shape and atoms relaxed, in the same magnetic order, the pressure changes by +0.19 and −0.15 GPa, which is a bulk modulus of 8.5 GPa. Each 1% of volume changes a by 0.37% and c by 0.26%. The r²SCAN+U gap changes by −8 meV when squeezed and by +7 meV when stretched, so dE/d ln V is 0.39 eV and dE/dP is −45.5 meV per GPa. The least direct gap changes by −6 meV when squeezed and by +6 meV when stretched, so its dE/d ln V is 0.30 eV and its dE/dP is −35.0 meV per GPa. The integral of the spin density's size, which is 0.60 μB per atom, changes by −0.58% when squeezed and by +0.44% when stretched, so d ln m/d ln V is 0.25.", "The remaining notes are on the crystal's structure and ground state.", "Its volume ends 8% larger than in the measured structure from which it began, which is beyond the usual error.", "The lowest calculated mixture of competing phases rests on the fitted energy of W, with which that metal's compounds are usually off by 0.1 eV for each of its atoms, and seldom by over 0.3. Alloys and other metal-rich compounds of W are left out in r²SCAN+U, and one of them might lower the mixture.", "Its opposed W moments are equal, as in an antiferromagnet, and it counts as ferrimagnetic only because the cell that was calculated lacks the symmetry that relates their sites in the structure that is given.", "In its magnetic order, a distortion shifts atoms by up to 0.10 Å, which is averaged out in the structure that is given.", "A U works against bonds between atoms of Mo or W, and favours moments in their place: in our tests with r²SCAN, it removed the pairs of MoO₂'s measured structure, and took the real La₂Mo₂O₇ from 9 to 67 meV per atom above the hull. Here such atoms have moments and lie near enough to bond, so those moments, the structure and any gap may be false, and the crystal may seem more stable than it is."]}, "run_times": {"this_property": ["r²SCAN+U relaxation in a fixed cell, 11 runs (26 atoms, 64 k-points, spin-polarised): from 3.2 min (4 steps) to 5.8 min (7 steps) on 16 vCPUs (AMD EPYC), summing to 49 min.", "r²SCAN+U single point with band energies, 3 runs (26 atoms, 64 k-points, bands at 64 k-points, spin-polarised): 1.9 to 2.4 min each on 16 vCPUs (AMD EPYC), summing to 6.4 min.", "Together these used 15 vCPU-hours."]}}